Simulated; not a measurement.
{"material": "amorphous Si₈₂Y₁₈ oxide", "family": "silicate glasses and oxynitrides", "design": {"base": "Si", "second": "Y", "second_percent": 18, "third": null, "third_percent": 0, "fourth": null, "fourth_percent": 0, "nitrogen": 0}, "nominal_atomic_percent": {"O": 65.64, "Si": 28.18, "Y": 6.19}, "method": "One cell of this glass, which learned potentials quenched from the melt and DFT then relaxed. One cell's values scatter about the glass's. Springs kept the hot anions from pairing. So fast a quench leaves more disorder than a real glass has, and the composition may really crystallise or unmix. VASP then calculated the cells in r²SCAN+rVV10 at one k-point, without spin. A cell counts as relaxed if no force is over 0.15 eV/Å. A learned potential proposes how the ions follow a strain or a field, and directions in which it slides are pinned. That can leave one cell's modulus a fifth too high. The moduli are Voigt's averages, an upper bound. Neighbours are counted within 1.32 times the cation's usual distance to its three nearest anions, and their means are over the cations. The mean bond length averages each kind of bond's median. The formation energy is from the elements' crystals and molecules, whose runs had their own cutoff and k-meshes, with no correction. The electrons' responses are plain r²SCAN's. The spectrum is of independent electrons on a finer mesh, with the empty bands raised by HSE06's shift. Tauc's line is fitted where α is 30,000 to 200,000 per cm, and no gap is given where it ends well below the cells' lowest transitions. The index is at 633 nm, from ε∞ in a finite field, with that spectrum's dispersion.", "check_against_measurements": {"summary": "Against measurements on dense films and bulk glasses of oxides and oxynitrides, this method's mean error, and its root-mean-square error in a change, were: density 1% low and 5% (45 cases); Young's modulus 18% low and 21% (29 cases); index 1% high and 3% (34 cases); dielectric constant κ 3% low and 37% (76 cases); Tauc gap 13% low and 23% (31 cases, and 1 with no value). Over amorphous materials of all sorts, they were 1% high and 2% for 50 bond lengths, and 1% high and 13% for 53 coordination numbers. No formation energy or thermal conductivity was compared.", "properties": {"density": {"bar": "met", "least_change_taken_as_resolved": "12%"}, "Young's modulus": {"bar": "missed, with an error in a change of 21% (23% among films), against a bar of 11% and 64% for predicting no change", "least_change_taken_as_resolved": "26%"}, "refractive index": {"bar": "missed, with an error in a change of 4.1% among films, against a bar of 3.5% and 19% for predicting no change", "least_change_taken_as_resolved": "7%"}, "dielectric constant κ": {"bar": "missed, with an error in a change of 37% (45% among films), against a bar of 15% and 90% for predicting no change", "least_change_taken_as_resolved": "57%"}, "Tauc gap": {"bar": "missed, with an error in a change of 23%, against a bar of 9% and 39% for predicting no change", "least_change_taken_as_resolved": "26%"}, "mean bond length": {"bar": "missed, with an error in a change of 2.7% among films, against a bar of 2% and 22% for predicting no change", "least_change_taken_as_resolved": "4%"}, "mean coordination number": {"bar": "missed, with an error in a change of 13% (15% among films), against a bar of 10% and 69% for predicting no change", "least_change_taken_as_resolved": "17%"}}}, "atoms_in_the_cell": {"O": 65, "Si": 28, "Y": 6}, "density_g_per_cm3": 2.714, "youngs_modulus_gpa": 67.967, "mean_coordination": 4.265, "mean_bond_length_angstrom": 1.756, "formation_energy_ev_per_atom": -3.091, "static_dielectric_constant": 5.701, "refractive_index": 1.553, "tauc_gap_ev": 6.674, "bulk_modulus_gpa": 46.717, "shear_modulus_gpa": 27.024, "electronic_dielectric_constant": 2.38, "hse06_gap_between_levels_at_gamma_ev": 5.993, "failures": [], "structure_from_the_learned_potential": {"cubic_cell_side_angstrom": 11.328, "positions_angstrom": {"O": [[5.42, 5.072, 6.874], [8.924, 8.894, 0.828], [6.868, 4.431, 2.641], [6.472, 9.641, 0.211], [1.995, 6.148, 3.609], [9.184, 4.176, 9.62], [4.045, 6.818, 5.365], [10.074, 1.404, 8.498], [3.184, 11.177, 9.144], [2.615, 10.043, 3.524], [1.026, 0.898, 8.137], [7.234, 7.342, 10.746], [8.019, 1.374, 7.026], [6.6, 3.484, 5.083], [9.831, 6.982, 2.218], [4.028, 7.9, 3.018], [1.338, 2.959, 6.931], [7.235, 8.643, 6.444], [0.632, 9.659, 9.92], [2.576, 5.546, 10.51], [6.719, 1.21, 9.402], [7.786, 2.714, 0.032], [0.918, 3.882, 4.524], [0.874, 3.511, 11.023], [7.878, 10.822, 5.156], [6.133, 11.053, 7.226], [7.249, 7.776, 2.58], [3.268, 6.082, 7.906], [7.254, 10.78, 2.583], [2.57, 1.797, 0.864], [3.081, 0.421, 6.443], [9.077, 4.908, 0.758], [5.432, 5.981, 0.988], [6.071, 0.803, 0.625], [0.529, 5.286, 9.071], [5.733, 2.454, 7.318], [5.465, 9.797, 4.981], [8.532, 0.253, 11.073], [11.208, 4.908, 2.48], [7.444, 5.925, 4.805], [4.589, 5.422, 3.339], [3.694, 1.811, 3.319], [0.102, 7.758, 8.064], [7.756, 4.209, 7.396], [2.773, 9.212, 0.933], [6.834, 4.894, 10.444], [8.566, 9.202, 9.63], [4.855, 6.691, 9.878], [9.584, 10.431, 7.466], [4.772, 10.344, 2.156], [0.17, 2.281, 2.015], [10.417, 3.551, 7.412], [1.725, 9.751, 7.51], [2.371, 3.95, 2.277], [2.47, 7.937, 9.39], [9.682, 5.994, 7.74], [0.472, 0.843, 11.122], [4.694, 3.466, 1.464], [0.091, 6.017, 0.193], [9.193, 9.244, 3.477], [10.588, 1.341, 6.131], [3.052, 4.517, 5.833], [9.508, 0.564, 3.43], [0.751, 5.635, 6.493], [9.007, 3.828, 4.062]], "Si": [[0.917, 2.156, 0.638], [0.01, 6.127, 7.83], [10.336, 5.715, 1.384], [1.477, 4.245, 6.021], [6.601, 1.173, 7.807], [8.763, 8.195, 2.3], [8.217, 4.181, 10.916], [5.415, 4.778, 2.071], [1.021, 5.055, 10.598], [9.201, 4.378, 8.029], [6.168, 10.705, 1.406], [1.305, 4.727, 3.159], [2.346, 11.298, 7.771], [3.308, 6.559, 9.463], [8.495, 10.726, 3.629], [1.274, 8.802, 8.72], [7.559, 4.462, 4.138], [3.389, 2.673, 2.042], [7.291, 1.233, 10.941], [6.063, 6.251, 10.865], [9.448, 0.665, 7.128], [6.663, 10.121, 5.995], [7.782, 8.847, 11.012], [6.386, 3.785, 6.64], [3.969, 5.631, 6.539], [3.538, 6.563, 3.784], [3.442, 9.345, 2.36], [0.045, 2.094, 7.497]], "Y": [[10.233, 11.07, 9.964], [10.444, 2.345, 3.869], [8.972, 8.396, 7.717], [6.276, 7.626, 4.428], [2.313, 10.894, 11.017], [3.872, 0.057, 4.546]]}}, "structure_relaxed_by_dft": {"cubic_cell_side_angstrom": 11.302, "positions_angstrom": {"O": [[5.43, 5.077, 6.847], [8.892, 8.899, 0.836], [6.893, 4.464, 2.647], [6.43, 9.616, 0.193], [1.983, 6.126, 3.614], [9.183, 4.142, 9.611], [4.012, 6.811, 5.376], [10.047, 1.358, 8.477], [3.205, 11.134, 9.124], [2.554, 10.053, 3.51], [1.032, 0.873, 8.122], [7.243, 7.331, 10.705], [7.989, 1.349, 7.019], [6.622, 3.48, 5.067], [9.824, 6.991, 2.225], [3.98, 7.904, 3.025], [1.342, 2.925, 6.908], [7.191, 8.612, 6.444], [0.64, 9.637, 9.881], [2.584, 5.541, 10.511], [6.694, 1.231, 9.395], [7.77, 2.717, 0.073], [0.937, 3.844, 4.493], [0.857, 3.515, 11.006], [7.793, 10.802, 5.146], [6.089, 11.016, 7.239], [7.222, 7.745, 2.571], [3.254, 6.018, 7.904], [7.166, 10.724, 2.587], [2.601, 1.823, 0.826], [3.095, 0.448, 6.43], [9.049, 4.932, 0.757], [5.436, 5.988, 0.983], [6.029, 0.812, 0.627], [0.555, 5.265, 9.04], [5.707, 2.454, 7.298], [5.4, 9.747, 4.982], [8.496, 0.251, 11.067], [11.19, 4.893, 2.448], [7.464, 5.93, 4.831], [4.609, 5.449, 3.348], [3.664, 1.822, 3.303], [0.125, 7.732, 8.026], [7.744, 4.181, 7.4], [2.686, 9.148, 0.932], [6.827, 4.883, 10.403], [8.553, 9.209, 9.605], [4.864, 6.69, 9.837], [9.549, 10.362, 7.407], [4.686, 10.327, 2.099], [0.239, 2.262, 2.038], [10.4, 3.509, 7.401], [1.754, 9.72, 7.468], [2.392, 3.974, 2.239], [2.487, 7.921, 9.352], [9.677, 5.96, 7.722], [0.49, 0.841, 11.095], [4.729, 3.473, 1.476], [0.088, 6.035, 0.177], [9.142, 9.239, 3.484], [10.561, 1.306, 6.107], [3.071, 4.478, 5.807], [9.405, 0.594, 3.401], [0.767, 5.599, 6.458], [9.043, 3.851, 4.065]], "Si": [[0.941, 2.156, 0.632], [0.032, 6.102, 7.797], [10.315, 5.728, 1.377], [1.494, 4.204, 5.992], [6.565, 1.171, 7.801], [8.734, 8.185, 2.303], [8.205, 4.174, 10.899], [5.435, 4.798, 2.08], [1.026, 5.057, 10.577], [9.194, 4.347, 8.019], [6.104, 10.676, 1.389], [1.306, 4.708, 3.137], [2.363, 11.264, 7.751], [3.313, 6.54, 9.446], [8.415, 10.709, 3.624], [1.285, 8.779, 8.681], [7.587, 4.474, 4.143], [3.404, 2.691, 2.016], [7.263, 1.245, 10.933], [6.066, 6.245, 10.828], [9.417, 0.629, 7.103], [6.597, 10.084, 6.0], [7.762, 8.846, 10.98], [6.382, 3.777, 6.624], [3.964, 5.606, 6.529], [3.518, 6.561, 3.791], [3.368, 9.32, 2.351], [0.049, 2.058, 7.473]], "Y": [[10.212, 11.033, 9.973], [10.428, 2.315, 3.86], [8.93, 8.345, 7.701], [6.253, 7.591, 4.425], [2.339, 10.862, 10.998], [3.843, 0.073, 4.525]]}}, "run_times": ["melt and quench on the learned potential PET-MAD-S 1.6 (with VASP's single points, to correct its pressure), 6 runs (99 atoms): 4,747 to 7,895 s each on 4 vCPUs (AMD EPYC, Intel Xeon).", "r²SCAN+rVV10 relaxation in VASP, 6 runs (99 atoms): 235 to 418 s each on 16 vCPUs (AMD EPYC, Intel Xeon).", "r²SCAN response to a field in VASP, 4 runs (99 atoms): 1,291 to 2,075 s each on 16 vCPUs (AMD EPYC).", "r²SCAN+rVV10 force constants in VASP, 4 runs (99 atoms): 417 to 764 s each on 16 vCPUs (AMD EPYC, Intel Xeon).", "r²SCAN+rVV10 elastic constants in VASP, 6 runs (99 atoms): 729 to 1,672 s each on 16 vCPUs (AMD EPYC).", "HSE06 levels in VASP, 4 runs (99 atoms): 176 to 235 s each on 16 vCPUs (AMD EPYC, Intel Xeon).", "r²SCAN optical spectrum in VASP, 4 runs (99 atoms): 383 to 813 s each on 16 vCPUs (AMD EPYC, Intel Xeon)."]}